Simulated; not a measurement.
{"formula": "HgCd5O6", "space_group": "C2/m", "property": "Seebeck coefficient against doping and temperature", "of": {"carriers": "holes"}, "method": {"name": "Boltzmann equation at a constant relaxation time, on HSE06's bands with spin–orbit coupling, as our own script fitted them to its levels and r²SCAN's", "program": "The DFT code and BoltzTraP2 26.3.1", "known_error": "In our tests on five undoped semimetals at 300 K, it had the wrong sign in two, and missed the measured coefficients by 8 to 79 μV/K, while it gave another, Fe₂VAl, a false gap of about 1 eV. In later tests with the DFT code on ScAs and WSi₂, whose bands overlap by over 1 eV, it had the right signs, and missed their small coefficients by up to 7 μV/K. Our only test on a doped crystal whose bands overlap by over 0.1 eV in r²SCAN was Cu₃SbSe₄, which is really a semiconductor, and there it missed measured coefficients by up to 370 μV/K."}, "notes": ["BoltzTraP2 interpolated the bands from 490 k-points that symmetry leaves distinct, and misses further points near the edges by about 4 meV.", "The undoped values hang on the gap, and the coefficient above all on the assumption that electrons and holes have the same relaxation time. At 300 K they hold only for a perfect crystal, since a real one's defects can outnumber so few carriers.", "Each mass is that of one parabolic band with as many holes and the same conductivity or Seebeck coefficient. Those are of the holes alone, and count the undoped crystal's own among them.", "The values without an axis are for grains of all orientations side by side. In so low a symmetry the axes are the conductivity's principal ones, which are found anew at each doping and temperature.", "While one sign of carrier conducts, the coefficient depends on how the relaxation time changes with energy, and not on its length. The second set of values has scattering in proportion to the density of states, which in doped crystals missed measurements by more, nearly always falling short, and sometimes had the wrong sign.", "Doping only moves the Fermi level in the static crystal's bands, which is crude at 10²¹ per cm³. Phonon drag and polarons are left out, and whether the crystal can be so doped or so heated isn't calculated."], "caution": "Some of these results are doubtful; see the notes after them.", "values": {"seebeck_coefficient_microvolt_per_K": null}, "structure": {"cell": {"a": 5.806, "b": 10.029, "c": 5.804, "beta": 109.77}, "sites": [["Hg", "2a", 0, 0, 0], ["Cd", "2d", 0, 0.5, 0.5], ["Cd", "4g", 0, 0.3333, 0], ["Cd", "4h", 0, 0.1654, 0.5], ["O", "4i", 0.2579, 0, 0.7418], ["O", "8j", 0.2459, 0.3292, 0.7474]], "relaxed_in": "r²SCAN", "starting_structure": "a calculated one from the Alexandria database"}, "ground_state": {"method": "r²SCAN", "program": "dft", "energy_above_hull_meV_per_atom": 39, "magnetic_order": "none"}, "notes_on_the_results": {"notes": ["The fit to HSE06's levels misses by more than our check allows. So the figures are only a guide, and aren't counted as this crystal's values.", "The bands are r²SCAN's, corrected by a fit to HSE06's own levels at 64 k-points. Near the edges the fit misses a point that is left out of it by about 33 meV, on average.", "The bands have a gap of 0.24 eV, against an overlap of 0.12 eV in r²SCAN with spin–orbit coupling. HSE06 was made self-consistent on a thin k-mesh, which can widen a narrow gap by about 0.05 eV.", "Within 0.3 eV of their top, the valence bands have maxima at the zone-boundary point k = (0, 1, 0) (one valley), at the zone-boundary point k = (0.5, 0.5, −0.5) (2 valleys, 0.06 eV lower), at a point near k = (0.1, 0, −0.11) (2 valleys, 0.07 eV lower), at Γ (one valley, 0.09 eV lower) and further off at other points. Here k is in the reciprocal axes of the conventional cell. Near the valence band's top the fit misses one of HSE06's own levels by 42 meV, so a valley there may be only the fit's, and the holes' masses and coefficients may be well off. Valleys with a barrier of under 15 meV between them count as one.", "If the real crystal has a gap, even HSE06 may leave it too narrow or closed, since the structure was relaxed without one, which can move the bonds that set it.", "The undoped crystal's own electrons and holes change the coefficient by 10 μV/K or more up to 10¹⁸ per cm³ at 300 K, up to 10²⁰ at 600 K and up to 10²⁰ at 900 K, and the second set's often at heavier doping and lower temperature too. Those values, of which some even have their sign reversed, hang on the gap, and on giving electrons and holes the same relaxation time.", "The highest power factor is sought among the dopings of 10¹⁷ to 10²¹ per cm³ that give the coefficient the carriers' own sign, and leave the Fermi level within 0.5 eV of the gap. At 300, 600 and 900 K it is still rising at one of those limits.", "The remaining notes are on the crystal's structure and ground state.", "The ground state's bands, in r²SCAN, touch or overlap only slightly, and that functional can close a real gap."]}, "run_times": {"this_property": ["r²SCAN+SOC single point with band energies, 10 runs (12 atoms, 288 k-points): from 28 s (bands at 17 k-points) to 50 s (bands at 90 k-points) on 16 vCPUs (AMD EPYC), summing to 6.6 min.", "Gaussian-process model of a hybrid's correction to the bands, 5 runs: 2 to 3 s each on 4 vCPUs (Intel Xeon), summing to 11 s.", "HSE06+SOC single point with band energies, 5 runs (12 atoms, 3×3×3 k-mesh, light settings): from 61 s (bands at 9 k-points) to 78 s (bands at 12 k-points) on 16 vCPUs (AMD EPYC), summing to 5.6 min.", "BoltzTraP2, band interpolation and Boltzmann transport (12 atoms, 7 bands, 490 irreducible k-points): 30 s on 4 vCPUs (Intel Xeon).", "BoltzTraP2, band interpolation and search for valleys (12 atoms, 7 bands, 490 irreducible k-points): 25 s on 4 vCPUs (Intel Xeon).", "Together these used 3.3 vCPU-hours."]}}